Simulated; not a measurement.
{"formula": "Sr3ZnIn3", "space_group": "C2/m", "property": "electric field gradients and quadrupole couplings", "method": {"name": "r²SCAN", "program": "dft", "known_error": "In our tests on 74 crystals, 83 quadrupole couplings of various elements lay typically 10% from the measured ones, and within 25% four times in five, though small ones can be far off."}, "notes": ["The gradients are for atoms at rest. Vzz is the tensor's principal value of largest size. A coupling is the size of eQVzz/h, for the isotope's tabulated quadrupole moment Q (Stone, IAEA, INDC(NDS)-0833, 2021). A site's number counts its element's sites in the structure's order.", "Spin–orbit coupling is left out, which can move the gradients at and beside In. In our tests it moved some heavy elements' by next to nothing, and Bi's in Bi₂Se₃ by over half."], "caution": "Some of these results are doubtful; see the notes after them.", "values": {"sites": {"Sr1": {"Vzz_1e21_V_per_m2": 2.49, "asymmetry": 0.16, "isotope": "87Sr", "quadrupole_coupling_size_MHz": 18.3, "highest_NQR_line_MHz": 3.05}, "Sr2": {"Vzz_1e21_V_per_m2": 1.75, "asymmetry": 0.54, "isotope": "87Sr", "quadrupole_coupling_size_MHz": 12.9, "highest_NQR_line_MHz": 2.09}, "Sr3": {"Vzz_1e21_V_per_m2": 2.09, "asymmetry": 0.24, "isotope": "87Sr", "quadrupole_coupling_size_MHz": 15.4, "highest_NQR_line_MHz": 2.56}, "Zn": {"Vzz_1e21_V_per_m2": 3.96, "asymmetry": 0.05, "isotope": "67Zn", "quadrupole_coupling_size_MHz": 11.7, "highest_NQR_line_MHz": 3.5}, "In1": {"Vzz_1e21_V_per_m2": -9.52, "asymmetry": 0.93, "Vzz_axis": "along b", "isotope": "115In", "quadrupole_coupling_size_MHz": 178, "highest_NQR_line_MHz": 27.4}, "In2": {"Vzz_1e21_V_per_m2": 5.38, "asymmetry": 0.23, "Vzz_axis": "along b", "isotope": "115In", "quadrupole_coupling_size_MHz": 100, "highest_NQR_line_MHz": 16.7}, "In3": {"Vzz_1e21_V_per_m2": 5.19, "asymmetry": 0.62, "Vzz_axis": "along b", "isotope": "115In", "quadrupole_coupling_size_MHz": 96.8, "highest_NQR_line_MHz": 15.6}}}, "structure": {"cell": {"a": 12.134, "b": 4.793, "c": 16.486, "beta": 110.54}, "sites": [["Sr", "4i", 0.0392, 0, 0.3896], ["Sr", "4i", 0.1053, 0, 0.9204], ["Sr", "4i", 0.251, 0, 0.2331], ["Zn", "4i", 0.255, 0, 0.6057], ["In", "4i", 0.3559, 0, 0.4567], ["In", "4i", 0.3915, 0, 0.9216], ["In", "4i", 0.456, 0, 0.7603]], "relaxed_in": "r²SCAN", "starting_structure": "a calculated one from the Alexandria database"}, "ground_state": {"method": "r²SCAN", "program": "dft", "energy_above_hull_meV_per_atom": 28, "magnetic_order": "none"}, "notes_on_the_results": {"notes": ["By Löwdin's projections, In1's p orbital along the axis of Vzz holds 0.98 electrons, and the two across it 0.81 each on average; In2's p orbital along the axis of Vzz holds 0.80 electrons, and the two across it 0.79 each on average; In3's p orbital along the axis of Vzz holds 0.81 electrons, and the two across it 0.86 each on average. These counts move charge from anions to cations, so they compare only between sites with like neighbours, and to about 0.03 electron. In our tests an imbalance of under 0.2 electron followed the gradient poorly.", "At Sr1, Sr2, Sr3 and Zn, a coarser mesh of k-points may change the gradient by up to a quarter, or by 0.04 × 10²¹ V/m² where it is small.", "Where the asymmetry is near 1, Vzz's sign and axis say little."]}, "run_times": {"this_property": ["r²SCAN single point with electric field gradients, 2 runs (14 atoms): 22 s (225 k-points) and 34 s (432 k-points) on 16 vCPUs (AMD EPYC).", "r²SCAN single point (14 atoms, 225 k-points): 29 s on 16 vCPUs (AMD EPYC).", "Together these used 23 vCPU-minutes."]}}